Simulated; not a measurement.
{"formula": "SrNi2Bi2", "space_group": "P2_1/m", "property": "relaxed structure and formation energy", "method": {"name": "r²SCAN", "program": "dft", "known_error": "On compounds other than oxides and halides in our tests, it missed measured formation enthalpies by 0.06 eV per atom and volumes by 1.6% on average. Its competing phases and elements may have used any of our builds. Put on one zero, their energies agreed within 0.13 meV per atom in nine of ten, but about one magnetic run in fifty ended in another state."}, "notes": ["A learned potential took the relaxation's first steps, and DFT finished it. No distortion of lower symmetry was looked for, except any that an order of spins or orbitals brings, so the crystal may be unstable against one.", "The values with spin–orbit coupling rest on a further run, with no atom moved. All the others leave it out. In our tests on four compounds of Pb, formation energies lay 0.12 eV per atom below measured enthalpies on average without the coupling, and 0.03 below with it.", "The hull is built from a list of measured and predicted phases of these elements, in the same method. Most of those were relaxed by a learned potential and then loosely by DFT, which in a few left the potential's cell as it was.", "In our tests the cohesive energies of 22 transition metals missed by 0.4 eV per atom on average, and a compound carries its elements' errors in proportion.", "Without spin–orbit coupling, which lowers free atoms of Tl, Pb, Bi and Po, the cohesive energy is too high.", "The states at the Fermi level are averaged over about 0.1 eV.", "A label such as Ni1 counts that element's sites, in the structure's order."], "caution": "Some of these results are doubtful; see the notes after them.", "values": {"formation_energy_eV_per_atom": -0.311, "energy_above_hull_meV_per_atom": 113, "cohesive_energy_eV_per_atom": 3.44, "band_gap_eV": 0.0, "states_at_fermi_level_per_eV_per_atom": 0.56, "unenhanced_sommerfeld_coefficient_mJ_per_K2_per_mol_of_atoms": 1.33, "density_g_per_cm3": 9.15, "volume_Å3_per_atom": 22.61, "magnetic_order": "none", "formation_energy_with_spin_orbit_eV_per_atom": -0.269, "band_gap_with_spin_orbit_eV": 0.0, "states_at_fermi_level_with_spin_orbit_per_eV_per_atom": 0.58, "dimensions_of_bonding": 3, "is_polar": false, "nearest_neighbours_Å": {"Ni–Bi": 2.61, "Sr–Ni": 3.14}, "neighbours": {"Sr": "8 Ni at 3.14 to 3.70 Å and 9 Bi at 3.47 to 3.74 Å", "Ni1": "5 Bi at 2.63 to 2.69 Å and 4 Sr (2 at 3.58 and 2 at 3.62 Å)", "Ni2": "4 Bi (1 at 2.61, 2 at 2.67 and 1 at 2.75 Å), 2 Ni at 2.93 Å and 4 Sr (1 at 3.14, 2 at 3.39 and 1 at 3.70 Å)", "Bi1": "5 Ni at 2.61 to 2.75 Å and 4 Sr (2 at 3.47 and 2 at 3.57 Å) [1 more Sr at 3.74 Å]", "Bi2": "4 Ni (2 at 2.66, 1 at 2.67 and 1 at 2.69 Å), 4 Bi (2 at 3.30 and 2 at 3.31 Å) and 4 Sr (2 at 3.55, 1 at 3.58 and 1 at 3.64 Å) [distorted cuboctahedron]"}, "lowest_mixture_of_other_formulas": [{"formula": "SrBi2", "space_group": "P2_1/m", "share_of_atoms": 0.6, "formation_energy_eV_per_atom": -0.707, "structure_is_by_analogy": true}, {"formula": "Ni", "share_of_atoms": 0.4}], "energy_above_that_mixture_meV_per_atom": 113}, "structure": {"cell": {"a": 4.725, "b": 4.624, "c": 10.355, "beta": 91.81}, "sites": [["Sr", "2e", 0.2407, 0.25, 0.2381], ["Ni", "2e", 0.2553, 0.25, 0.6244], ["Ni", "2e", 0.8092, 0.25, 0.0007], ["Bi", "2e", 0.2837, 0.25, 0.8785], ["Bi", "2e", 0.7496, 0.25, 0.5018]], "relaxed_in": "r²SCAN", "before_relaxation": {"source": "a calculated one from the Alexandria database", "space_group": "P2_1/m", "cell": {"a": 4.783, "b": 4.669, "c": 10.421, "beta": 91.88}, "sites": [["Sr", "2e", 0.2392, 0.25, 0.2373], ["Ni", "2e", 0.2562, 0.25, 0.626], ["Ni", "2e", 0.8127, 0.25, 0.0006], ["Bi", "2e", 0.2874, 0.25, 0.8795], ["Bi", "2e", 0.7498, 0.25, 0.5022]]}}, "notes_on_the_results": {"notes": ["The formation energy is relative to fcc Sr (ferromagnetic in r²SCAN, unlike the real metal; the moments lower that metal by about 8 meV per Sr atom), ferromagnetic fcc Ni and rhombohedral Bi.", "Another structure of this formula, one built by analogy with a form of SrPd₂Bi₂, in space group P4/nmm, lies 4 meV per atom above the crystal, which counts as a tie, and has nearly the same volume.", "The relaxed crystal is itself among the listed phases, one built by analogy with a form of SrPd₂Bi₂.", "No lower state came from starting with parallel or opposed spins."]}, "run_times": {"relaxation_and_ground_state": ["The learned potential PET-OMat, first guess at the structure, which DFT may not use (10 atoms): 9 s on 4 vCPUs (Intel Xeon).", "r²SCAN single point, 3 runs (10 atoms): from 20 s to 23 s (both of those: 144 k-points, light settings) on 4 vCPUs (Intel Xeon), summing to 65 s.", "r²SCAN single point, 9 runs: from 5 s (10 atoms, 144 k-points, spin-polarised, light settings) to 37 s (20 atoms, 72 k-points, spin-polarised, light settings) on 16 vCPUs, summing to 2.7 min.", "r²SCAN relaxation, 2 runs (10 atoms): 9 s (160 k-points, 5 steps) and 13 s (384 k-points, 4 steps) on 16 vCPUs (AMD EPYC).", "r²SCAN single point with band energies (10 atoms, 196 k-points, bands at 303 k-points): 12 s on 16 vCPUs (AMD EPYC).", "r²SCAN single point with density of states (10 atoms, 96 k-points, 768-point k-mesh for the density of states): 18 s on 16 vCPUs (Intel Xeon).", "r²SCAN+SOC single point with density of states (10 atoms, 96 k-points, 768-point k-mesh for the density of states): 2.0 min on 16 vCPUs (Intel Xeon).", "Together these used 95 vCPU-minutes."]}}